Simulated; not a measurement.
{"formula": "C8H8BrNO4S", "space_group": "P-1", "property": "relaxed structure and formation energy", "method": {"name": "r²SCAN+rVV10", "program": "dft", "known_error": "On molecular and organic crystals with hydrogen in our tests, none with a Hubbard U, it put 14 formation energies 0.1 eV per atom below their measured enthalpies, and made volumes 5% too small, on average. Its competing phases and elements may have used any of our builds. Put on one zero, their energies agreed within 0.13 meV per atom in nine of ten, but about one magnetic run in fifty ended in another state."}, "notes": ["The hull is built from a list of measured and predicted phases of these elements, in the same method. Most of those were relaxed by a learned potential and then loosely by DFT, which in a few left the potential's cell as it was.", "The formation energy leaves out zero-point energy, which matters with so much hydrogen, and in our tests those of compounds rich in N–H bonds lay 0.06 to 0.19 eV per atom below their measured enthalpies.", "The cohesive energy is relative to free atoms, and not to free molecules.", "An organic compound can lie far above the hull and still keep, since its bonds change only over high barriers.", "The groups are judged by their atoms' distances, and leave out bonds to metals.", "A label such as C1 counts that element's sites, in the structure's order.", "The formation energy is relative to graphite, H₂ molecules, O₂ molecules, N₂ molecules, orthorhombic S₈ and solid Br₂.", "Our list of phases has no other structure of this formula, so none was compared.", "In a crystal of molecules, the gap in r²SCAN+rVV10 was typically 35 to 45% narrower than by G₀W₀ in our tests."], "values": {"formation_energy_eV_per_atom": -0.36, "energy_above_hull_meV_per_atom": 256, "cohesive_energy_eV_per_atom": 4.76, "band_gap_eV": 3.86, "gap_is_direct": false, "least_direct_gap_eV": 3.93, "density_g_per_cm3": 2.04, "volume_Å3_per_atom": 10.41, "magnetic_order": "none", "covalent_groups_of_non_metals_per_formula_unit": {"C8H8BrNO4S": 1}, "dimensions_of_bonding": 0, "is_polar": false, "nearest_neighbours_Å": {"H–O": 1.01, "H–N": 1.02, "C–H": 1.08, "C–O": 1.23, "C–C": 1.39, "O–S": 1.44, "C–Br": 1.9}, "neighbours": {"C1": "2 C at 1.39 Å (121° apart) and 1 S at 1.76 Å", "C2": "2 C at 1.39 Å (122° apart) and 1 Br at 1.90 Å", "C3, C5, C6 and C7": "1 H at 1.08 Å and 2 C at 1.39 Å (C–C–C 119°)", "C4": "2 O at 1.23 and 1.31 Å (124° apart) and 1 C at 1.51 Å", "C8": "2 H at 1.09 Å (107° apart), 1 N at 1.43 Å and 1 C at 1.51 Å (N–C–C 114°)", "H1": "1 N at 1.02 Å, facing 1 O at 2.16 Å (N–H···O 142°)", "H2, H4, H5, H6, H7 and H8": "1 C at 1.08 to 1.09 Å", "H3": "1 O at 1.01 Å, facing 1 O at 1.60 Å (O–H···O 178°)", "O1": "1 C at 1.23 Å", "O2 and O4": "1 S at 1.44 Å", "O3": "1 H at 1.01 Å and 1 C at 1.31 Å", "N": "1 H at 1.02 Å, 1 C at 1.43 Å and 1 S at 1.61 Å (C–N–S 125°)", "S": "2 O at 1.44 Å (119° apart), 1 N at 1.61 Å and 1 C at 1.76 Å", "Br": "1 C at 1.90 Å"}, "lowest_mixture_of_other_formulas": [{"formula": "C", "share_of_atoms": 0.304}, {"formula": "H2O", "space_group": "R-3", "share_of_atoms": 0.261, "formation_energy_eV_per_atom": -1.067, "structure_is_from": "the Materials Project"}, {"formula": "NH4Br", "space_group": "P-43m", "share_of_atoms": 0.261, "formation_energy_eV_per_atom": -0.6, "structure_is_from": "the Materials Project"}, {"formula": "CO2", "space_group": "Pa-3", "share_of_atoms": 0.13, "formation_energy_eV_per_atom": -1.384, "structure_is_from": "the Materials Project"}, {"formula": "S", "share_of_atoms": 0.043}], "energy_above_that_mixture_meV_per_atom": 256}, "measured": ["Measured at an unlisted temperature: a = 5.004 Å, b = 8.000 Å, c = 13.229 Å, α = 79.69°, β = 88.67° and γ = 81.40° (Arshad et al., Acta Crystallographica E, 2009; COD 2222894). The relaxed volume is 7.0% smaller. In the measured cell, the relaxed fractional coordinates put every atom but H within 0.15 Å of its measured place, and every H within 0.26 Å. A measured place of H is often rough, above all where it was found with X-rays, which hardly see H and put it too near the atom that it is bonded to.", "Measured: volume 11.20 Å³/atom (296 K, diffraction)."], "structure": {"cell": {"a": 4.926, "b": 7.909, "c": 12.54, "alpha": 81.66, "beta": 90.53, "gamma": 82.41}, "sites": [["C", "2i", 0.0646, 0.1935, 0.2529], ["C", "2i", 0.0959, 0.0948, 0.6299], ["C", "2i", 0.1257, 0.886, 0.3033], ["C", "2i", 0.1219, 0.1991, 0.9237], ["C", "2i", 0.1563, 0.7884, 0.6793], ["C", "2i", 0.2059, 0.0326, 0.2436], ["C", "2i", 0.238, 0.9341, 0.6202], ["C", "2i", 0.2362, 0.3509, 0.8614], ["H", "2i", 0.1792, 0.5715, 0.9413], ["H", "2i", 0.2314, 0.7591, 0.2969], ["H", "2i", 0.203, 0.9523, 0.9612], ["H", "2i", 0.2212, 0.3394, 0.7757], ["H", "2i", 0.2669, 0.6624, 0.6733], ["H", "2i", 0.3763, 0.0214, 0.19], ["H", "2i", 0.4108, 0.9212, 0.568], ["H", "2i", 0.4539, 0.3395, 0.8825], ["O", "2i", 0.0953, 0.788, 0.0285], ["O", "2i", 0.2496, 0.4877, 0.2565], ["O", "2i", 0.2781, 0.0538, 0.9188], ["O", "2i", 0.3652, 0.3253, 0.1035], ["N", "2i", 0.1033, 0.5154, 0.8817], ["S", "2i", 0.17, 0.3811, 0.1806], ["Br", "2i", 0.2087, 0.2951, 0.55]], "relaxed_in": "r²SCAN+rVV10", "before_relaxation": {"source": "a measured one from the Crystallography Open Database", "space_group": "P-1", "cell": {"a": 5.004, "b": 8, "c": 13.229, "alpha": 79.69, "beta": 88.67, "gamma": 81.4}, "sites": [["C", "2i", 0.0632, 0.1961, 0.2522], ["C", "2i", 0.0927, 0.0917, 0.6309], ["C", "2i", 0.1192, 0.8911, 0.3021], ["C", "2i", 0.1253, 0.2022, 0.9249], ["C", "2i", 0.149, 0.7867, 0.6801], ["C", "2i", 0.1978, 0.0365, 0.244], ["C", "2i", 0.2271, 0.932, 0.6211], ["C", "2i", 0.2389, 0.353, 0.8652], ["H", "2i", 0.1632, 0.563, 0.9278], ["H", "2i", 0.2086, 0.7828, 0.2961], ["H", "2i", 0.2174, 0.9779, 0.9536], ["H", "2i", 0.2316, 0.3481, 0.7925], ["H", "2i", 0.2386, 0.6784, 0.6742], ["H", "2i", 0.3425, 0.0263, 0.199], ["H", "2i", 0.3695, 0.9221, 0.5751], ["H", "2i", 0.4274, 0.3441, 0.8839], ["O", "2i", 0.0844, 0.7871, 0.0257], ["O", "2i", 0.235, 0.4894, 0.2472], ["O", "2i", 0.2775, 0.0576, 0.9169], ["O", "2i", 0.3613, 0.3262, 0.107], ["N", "2i", 0.0998, 0.5162, 0.8816], ["S", "2i", 0.1646, 0.383, 0.179], ["Br", "2i", 0.2037, 0.2897, 0.5517]]}}, "notes_on_the_results": {"notes": ["DFT reaches this structure both by itself and after a learned potential has taken the relaxation's first steps. No distortion of lower symmetry was looked for, except any that an order of spins or orbitals brings, so the crystal may be unstable against one.", "Its volume ends 7% smaller than in the measured structure from which it began. The calculation leaves out thermal and zero-point expansion.", "The strongest bonds, judged by their lengths, form separate C₈H₈O₄NSBr groups, and the shortest contact between those is H–O at 1.60 Å. Between atoms other than H it is O–O at 2.61 Å.", "No moments survive from a start with parallel spins.", "The band gap is indirect, from the zone-boundary point k = (0.5, 0.5, 0.5) to the zone-boundary point k = (0, 0, 0.5). The least direct gap lies at a point near k = (0.06, 0.18, 0.37). Here k is in the reciprocal axes of the conventional cell."]}, "run_times": {"relaxation_and_ground_state": ["The learned potential PET-MAD, first guess at the structure, which DFT may not use (46 atoms): 32 s on 4 vCPUs (AMD EPYC).", "r²SCAN+rVV10 single point, 2 runs (46 atoms, 24 k-points, spin-polarised): 11 to 20 s each on 16 vCPUs (AMD EPYC).", "r²SCAN+rVV10 relaxation, 5 runs (46 atoms): from 10 s (24 k-points, 2 steps) to 29 s (24 k-points, 14 steps) on 16 vCPUs (AMD EPYC), summing to 1.7 min.", "r²SCAN+rVV10 single point with band energies, 3 runs (46 atoms, 24 k-points): from 10 s (bands at 15 k-points) to 41 s (bands at 124 k-points) on 16 vCPUs (AMD EPYC), summing to 66 s.", "Together these used 56 vCPU-minutes."]}}